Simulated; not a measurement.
{"formula": "CuIn2F8", "space_group": "C2/m", "property": "band gap", "method": {"name": "HSE06, without phonons or spin–orbit coupling", "program": "dft", "known_error": "In our tests on 44 magnetic insulators of 3d metals, HSE06 missed the measured gap, mostly an edge of absorption, by 0.7 eV on average, and was usually too wide."}, "notes": ["Whether the gap is direct is judged in the zone of the magnetic cell, which is twice as large as the crystal's primitive cell and folds its bands.", "Excitations within a partly filled d shell can absorb light far below this gap.", "HSE06 with spin–orbit coupling isn't set up here for magnets.", "Spin–orbit coupling, which is left out, may change this gap.", "The remaining notes are on the crystal's structure and ground state.", "r²SCAN can choose the wrong magnetic order, or give one to a crystal that really has none."], "values": {"band_gap_eV": 4.48, "gap_type": "indirect", "least_direct_gap_eV": 4.73, "band_gap_with_spin_orbit_eV": null, "sizes_of_the_largest_moments_within_atomic_spheres_μB": {"Cu": 0.83}}, "structure": {"cell": {"a": 8.783, "b": 6.642, "c": 4.905, "beta": 104.18}, "sites": [["Cu", "2a", 0, 0, 0], ["In", "4i", 0.3195, 0, 0.5715], ["F", "4i", 0.1418, 0, 0.7786], ["F", "4i", 0.4348, 0, 0.2397], ["F", "8j", 0.1504, 0.196, 0.2823]], "relaxed_in": "r²SCAN", "starting_structure": "a calculated one from the Alexandria database"}, "ground_state": {"method": "r²SCAN", "program": "dft", "energy_above_hull_meV_per_atom": 31, "band_gap_eV": 1.26, "magnetic_order": "antiferromagnetic"}, "run_times": {"this_property": ["HSE06 single point with band energies (22 atoms, 36 k-points, bands at 3 k-points, spin-polarised): 45 s on 16 vCPUs (AMD EPYC)."]}}